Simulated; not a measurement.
{"material": "amorphous Ba₀.₇Si₀.₃O₁.₃ on 4H-SiC", "family": "amorphous insulators on GaN and silicon carbide", "design": {"channel": "4H-SiC", "host": "Ba", "guest": "Si", "share": 0.3, "nitrogen": 0}, "what": "one periodic stack of amorphous Ba₀.₇Si₀.₃O₁.₃ and 4H-SiC(0001), with two interfaces", "formula": "Ba28C120H24O64Si132", "method": "Quenched from the melt with the learned potential PET-MAD, and partly relaxed in r²SCAN with the channel's inner planes held. The barriers use this stack's line-up, HSE06 edges for the channel, and dielectric-dependent PBE0 edges for the vibrating glass. The channel is two mirrored halves, whose backs are capped with hydrogen and face each other across a gap.", "check_against_measurements": {"summary": "Barriers for holes were compared with 18 photoemission values from three groups, mostly of simple oxides on GaN. A change of insulator within one group's values was 0.63 eV off, against 1.03 eV for predicting no change, but among the metal oxides alone it was hardly better than predicting no change. Barriers for electrons failed the same check (1.6 eV off, no better than no change), and oxynitrides, the interface's own dipole and the other properties are unchecked.", "properties": {"barrier for holes": {"bar": "missed, with an error in a change of 0.63 eV, where 0.5 was allowed and predicting no change gives 1.03", "least_change_taken_as_resolved": "0.65 eV"}}, "failed": {"barrier for electrons": "an error in a change of 1.63 eV, against a bar of 0.50 and 1.60 for predicting no change"}}, "known_limit": "Against 12 measured cases on GaN and SiC, ten of this method's conduction edges were within about 0.8 eV, as often high as low. MgO's was about 3 eV too low, and that of an oxide of Al and Ti 1.5 eV too high. So a change in the barrier for electrons between insulators was no better than predicting none.", "caveats": ["By our own rule, a cell is partly crystallised if its cations' strongest Bragg peak is over half a perfect crystal's. Glassy ones have 0.15 to 0.4 of it, and some lie between.", "The hybrid's gaps of these glasses can miss those of real films by about 2 eV either way. Silica's is 9.9 eV against a measured 8.9 (Afanas'ev and Stesmans, 2000), and MgO's barriers on GaN are 2.3 eV for holes and 0.1 for electrons, against a measured 1.2 and 2.8 (Supardan and colleagues, 2019)."], "quench_ps": 13.8, "partly_crystallised": false, "strongest_bragg_peak_of_the_cations": 0.224, "barriers_ev": {"electrons": 0.604, "holes": 1.739}, "r2scan_gap_at_one_k_point_ev": 1.847, "largest_force_left_ev_angstrom": 0.81, "structure_from_learned_potential": {"lattice_angstrom": [[9.228, 5.328, 0.0], [-9.228, 5.328, 0.0], [0.0, 0.0, 50.027]], "sites_fractional": [["Si", 0.998, 0.4951, 0.5476], ["Si", 0.1703, 0.8365, 0.5489], ["Si", 0.0029, 0.0041, 0.5491], ["Si", 0.1616, 0.3366, 0.5473], ["Si", 0.3349, 0.6691, 0.5407], ["Si", 0.33, 0.1647, 0.5482], ["Si", 0.5058, 0.4998, 0.5473], ["Si", 0.6674, 0.8313, 0.5508], ["Si", 0.5008, 0.0008, 0.5491], ["Si", 0.6664, 0.3302, 0.5473], ["Si", 0.8336, 0.6652, 0.5473], ["Si", 0.8327, 0.1682, 0.5477], ["C", 0.1654, 0.6657, 0.5355], ["C", 0.3342, 0.0013, 0.5354], ["C", 0.1666, 0.1702, 0.5357], ["C", 0.3366, 0.5006, 0.5361], ["C", 0.5028, 0.8346, 0.5357], ["C", 0.4984, 0.3306, 0.5354], ["C", 0.6679, 0.6671, 0.5353], ["C", 0.8333, 0.9983, 0.5366], ["C", 0.6652, 0.1658, 0.535], ["C", 0.8338, 0.4988, 0.5351], ["C", 0.0007, 0.8346, 0.5365], ["C", 0.999, 0.3338, 0.5337], ["Si", 0.1659, 0.6667, 0.4969], ["Si", 0.3337, 0.0009, 0.4978], ["Si", 0.1659, 0.1667, 0.4977], ["Si", 0.3341, 0.4995, 0.4969], ["Si", 0.5015, 0.8345, 0.4972], ["Si", 0.4997, 0.3322, 0.4975], ["Si", 0.6674, 0.6673, 0.4976], ["Si", 0.8335, 0.9992, 0.4983], ["Si", 0.6662, 0.1668, 0.4976], ["Si", 0.8332, 0.4992, 0.4974], ["Si", 0.9998, 0.8341, 0.498], ["Si", 0.9992, 0.3329, 0.4969], ["C", 0.1667, 0.5, 0.485], ["C", 0.3333, 0.8333, 0.485], ["C", 0.1667, 1.0, 0.485], ["C", 0.3333, 0.3333, 0.485], ["C", 0.5, 0.6667, 0.485], ["C", 0.5, 0.1667, 0.485], ["C", 0.6667, 0.5, 0.485], ["C", 0.8333, 0.8333, 0.485], ["C", 0.6667, 1.0, 0.485], ["C", 0.8333, 0.3333, 0.485], ["C", 0.0, 0.6667, 0.485], ["C", 0.0, 0.1667, 0.485], ["Si", 0.1667, 0.5, 0.4471], ["Si", 0.3333, 0.8333, 0.4471], ["Si", 0.1667, 1.0, 0.4471], ["Si", 0.3333, 0.3333, 0.4471], ["Si", 0.5, 0.6667, 0.4471], ["Si", 0.5, 0.1667, 0.4471], ["Si", 0.6667, 0.5, 0.4471], ["Si", 0.8333, 0.8333, 0.4471], ["Si", 0.6667, 1.0, 0.4471], ["Si", 0.8333, 0.3333, 0.4471], ["Si", 0.0, 0.6667, 0.4471], ["Si", 0.0, 0.1667, 0.4471], ["C", 0.1667, 0.6667, 0.4345], ["C", 0.3333, 0.0, 0.4345], ["C", 0.1667, 0.1667, 0.4345], ["C", 0.3333, 0.5, 0.4345], ["C", 0.5, 0.8333, 0.4345], ["C", 0.5, 0.3333, 0.4345], ["C", 0.6667, 0.6667, 0.4345], ["C", 0.8333, 0.0, 0.4345], ["C", 0.6667, 0.1667, 0.4345], ["C", 0.8333, 0.5, 0.4345], ["C", 0.0, 0.8333, 0.4345], ["C", 0.0, 0.3333, 0.4345], ["Si", 0.1667, 0.6667, 0.3968], ["Si", 0.3333, 0.0, 0.3968], ["Si", 0.1667, 0.1667, 0.3968], ["Si", 0.3333, 0.5, 0.3968], ["Si", 0.5, 0.8333, 0.3968], ["Si", 0.5, 0.3333, 0.3968], ["Si", 0.6667, 0.6667, 0.3968], ["Si", 0.8333, 0.0, 0.3968], ["Si", 0.6667, 0.1667, 0.3968], ["Si", 0.8333, 0.5, 0.3968], ["Si", 0.0, 0.8333, 0.3968], ["Si", 0.0, 0.3333, 0.3968], ["C", 1.0, 0.5, 0.3843], ["C", 0.1667, 0.8333, 0.3843], ["C", 0.0, 0.0, 0.3843], ["C", 0.1667, 0.3333, 0.3843], ["C", 0.3333, 0.6667, 0.3843], ["C", 0.3333, 0.1667, 0.3843], ["C", 0.5, 0.5, 0.3843], ["C", 0.6667, 0.8333, 0.3843], ["C", 0.5, 1.0, 0.3843], ["C", 0.6667, 0.3333, 0.3843], ["C", 0.8333, 0.6667, 0.3843], ["C", 0.8333, 0.1667, 0.3843], ["Si", 1.0, 0.5, 0.3465], ["Si", 0.1667, 0.8333, 0.3465], ["Si", 0.0, 0.0, 0.3465], ["Si", 0.1667, 0.3333, 0.3465], ["Si", 0.3333, 0.6667, 0.3465], ["Si", 0.3333, 0.1667, 0.3465], ["Si", 0.5, 0.5, 0.3465], ["Si", 0.6667, 0.8333, 0.3465], ["Si", 0.5, 1.0, 0.3465], ["Si", 0.6667, 0.3333, 0.3465], ["Si", 0.8333, 0.6667, 0.3465], ["Si", 0.8333, 0.1667, 0.3465], ["C", 0.1667, 0.6667, 0.3339], ["C", 0.3333, 0.0, 0.3339], ["C", 0.1667, 0.1667, 0.3339], ["C", 0.3333, 0.5, 0.3339], ["C", 0.5, 0.8333, 0.3339], ["C", 0.5, 0.3333, 0.3339], ["C", 0.6667, 0.6667, 0.3339], ["C", 0.8333, 0.0, 0.3339], ["C", 0.6667, 0.1667, 0.3339], ["C", 0.8333, 0.5, 0.3339], ["C", 0.0, 0.8333, 0.3339], ["C", 0.0, 0.3333, 0.3339], ["H", 0.1667, 0.6667, 0.3125], ["H", 0.3333, 0.0, 0.3125], ["H", 0.1667, 0.1667, 0.3125], ["H", 0.3333, 0.5, 0.3125], ["H", 0.5, 0.8333, 0.3125], ["H", 0.5, 0.3333, 0.3125], ["H", 0.6667, 0.6667, 0.3125], ["H", 0.8333, 0.0, 0.3125], ["H", 0.6667, 0.1667, 0.3125], ["H", 0.8333, 0.5, 0.3125], ["H", 0.0, 0.8333, 0.3125], ["H", 0.0, 0.3333, 0.3125], ["Si", 0.9979, 0.5009, 0.0001], ["Si", 0.1707, 0.8363, 0.9971], ["Si", 0.9969, 0.9979, 0.0048], ["Si", 0.1664, 0.3374, 0.0012], ["Si", 0.3319, 0.6665, 0.0017], ["Si", 0.3338, 0.1683, 0.9954], ["Si", 0.4979, 0.5013, 0.0018], ["Si", 0.6604, 0.8287, 0.9995], ["Si", 0.5013, 0.0039, 0.9989], ["Si", 0.6699, 0.3331, 0.0012], ["Si", 0.8272, 0.66, 0.9988], ["Si", 0.8333, 0.1708, 0.9999], ["C", 0.165, 0.6678, 0.0118], ["C", 0.3326, 0.0032, 0.0111], ["C", 0.1656, 0.1671, 0.011], ["C", 0.3316, 0.5, 0.0144], ["C", 0.4984, 0.834, 0.0126], ["C", 0.4999, 0.3329, 0.0113], ["C", 0.6656, 0.667, 0.0129], ["C", 0.8298, 0.9998, 0.0111], ["C", 0.6678, 0.1665, 0.0133], ["C", 0.8337, 0.5002, 0.0135], ["C", 0.9989, 0.8313, 0.011], ["C", 0.9998, 0.3344, 0.0129], ["Si", 0.1664, 0.6673, 0.05], ["Si", 0.3334, 0.0009, 0.0492], ["Si", 0.1673, 0.1667, 0.0503], ["Si", 0.333, 0.5003, 0.0513], ["Si", 0.4994, 0.8334, 0.0502], ["Si", 0.4999, 0.3324, 0.0498], ["Si", 0.6662, 0.6664, 0.0504], ["Si", 0.8321, 0.0, 0.0504], ["Si", 0.6667, 0.1667, 0.0505], ["Si", 0.8333, 0.5, 0.0506], ["Si", 0.0003, 0.8327, 0.0501], ["Si", 0.9998, 0.3341, 0.0505], ["C", 0.1667, 0.5, 0.0628], ["C", 0.3333, 0.8333, 0.0628], ["C", 0.1667, 1.0, 0.0628], ["C", 0.3333, 0.3333, 0.0628], ["C", 0.5, 0.6667, 0.0628], ["C", 0.5, 0.1667, 0.0628], ["C", 0.6667, 0.5, 0.0628], ["C", 0.8333, 0.8333, 0.0628], ["C", 0.6667, 1.0, 0.0628], ["C", 0.8333, 0.3333, 0.0628], ["C", 0.0, 0.6667, 0.0628], ["C", 0.0, 0.1667, 0.0628], ["Si", 0.1667, 0.5, 0.1007], ["Si", 0.3333, 0.8333, 0.1007], ["Si", 0.1667, 1.0, 0.1007], ["Si", 0.3333, 0.3333, 0.1007], ["Si", 0.5, 0.6667, 0.1007], ["Si", 0.5, 0.1667, 0.1007], ["Si", 0.6667, 0.5, 0.1007], ["Si", 0.8333, 0.8333, 0.1007], ["Si", 0.6667, 1.0, 0.1007], ["Si", 0.8333, 0.3333, 0.1007], ["Si", 0.0, 0.6667, 0.1007], ["Si", 0.0, 0.1667, 0.1007], ["C", 0.1667, 0.6667, 0.1133], ["C", 0.3333, 0.0, 0.1133], ["C", 0.1667, 0.1667, 0.1133], ["C", 0.3333, 0.5, 0.1133], ["C", 0.5, 0.8333, 0.1133], ["C", 0.5, 0.3333, 0.1133], ["C", 0.6667, 0.6667, 0.1133], ["C", 0.8333, 0.0, 0.1133], ["C", 0.6667, 0.1667, 0.1133], ["C", 0.8333, 0.5, 0.1133], ["C", 0.0, 0.8333, 0.1133], ["C", 0.0, 0.3333, 0.1133], ["Si", 0.1667, 0.6667, 0.151], ["Si", 0.3333, 0.0, 0.151], ["Si", 0.1667, 0.1667, 0.151], ["Si", 0.3333, 0.5, 0.151], ["Si", 0.5, 0.8333, 0.151], ["Si", 0.5, 0.3333, 0.151], ["Si", 0.6667, 0.6667, 0.151], ["Si", 0.8333, 0.0, 0.151], ["Si", 0.6667, 0.1667, 0.151], ["Si", 0.8333, 0.5, 0.151], ["Si", 0.0, 0.8333, 0.151], ["Si", 0.0, 0.3333, 0.151], ["C", 1.0, 0.5, 0.1635], ["C", 0.1667, 0.8333, 0.1635], ["C", 0.0, 0.0, 0.1635], ["C", 0.1667, 0.3333, 0.1635], ["C", 0.3333, 0.6667, 0.1635], ["C", 0.3333, 0.1667, 0.1635], ["C", 0.5, 0.5, 0.1635], ["C", 0.6667, 0.8333, 0.1635], ["C", 0.5, 1.0, 0.1635], ["C", 0.6667, 0.3333, 0.1635], ["C", 0.8333, 0.6667, 0.1635], ["C", 0.8333, 0.1667, 0.1635], ["Si", 1.0, 0.5, 0.2013], ["Si", 0.1667, 0.8333, 0.2013], ["Si", 0.0, 0.0, 0.2013], ["Si", 0.1667, 0.3333, 0.2013], ["Si", 0.3333, 0.6667, 0.2013], ["Si", 0.3333, 0.1667, 0.2013], ["Si", 0.5, 0.5, 0.2013], ["Si", 0.6667, 0.8333, 0.2013], ["Si", 0.5, 1.0, 0.2013], ["Si", 0.6667, 0.3333, 0.2013], ["Si", 0.8333, 0.6667, 0.2013], ["Si", 0.8333, 0.1667, 0.2013], ["C", 0.1667, 0.6667, 0.2139], ["C", 0.3333, 0.0, 0.2139], ["C", 0.1667, 0.1667, 0.2139], ["C", 0.3333, 0.5, 0.2139], ["C", 0.5, 0.8333, 0.2139], ["C", 0.5, 0.3333, 0.2139], ["C", 0.6667, 0.6667, 0.2139], ["C", 0.8333, 0.0, 0.2139], ["C", 0.6667, 0.1667, 0.2139], ["C", 0.8333, 0.5, 0.2139], ["C", 0.0, 0.8333, 0.2139], ["C", 0.0, 0.3333, 0.2139], ["H", 0.1667, 0.6667, 0.2353], ["H", 0.3333, 0.0, 0.2353], ["H", 0.1667, 0.1667, 0.2353], ["H", 0.3333, 0.5, 0.2353], ["H", 0.5, 0.8333, 0.2353], ["H", 0.5, 0.3333, 0.2353], ["H", 0.6667, 0.6667, 0.2353], ["H", 0.8333, 0.0, 0.2353], ["H", 0.6667, 0.1667, 0.2353], ["H", 0.8333, 0.5, 0.2353], ["H", 0.0, 0.8333, 0.2353], ["H", 0.0, 0.3333, 0.2353], ["Si", 0.2166, 0.4385, 0.7549], ["O", 0.329, 0.6461, 0.9684], ["O", 0.6764, 0.4979, 0.6247], ["Ba", 0.825, 0.045, 0.6156], ["O", 0.3524, 0.6092, 0.8455], ["O", 0.8157, 0.6377, 0.5803], ["O", 0.1913, 0.2385, 0.6205], ["O", 0.1717, 0.8293, 0.9651], ["O", 0.6474, 0.0728, 0.6505], ["O", 0.6638, 0.0098, 0.7166], ["Si", 0.9322, 0.396, 0.7879], ["Ba", 0.1562, 0.3213, 0.6653], ["O", 0.4199, 0.2147, 0.7388], ["O", 0.1585, 0.3616, 0.5792], ["Ba", 0.4743, 0.0941, 0.701], ["O", 0.6933, 0.3307, 0.9685], ["Ba", 0.1647, 0.0683, 0.7474], ["Ba", 0.4676, 0.094, 0.6197], ["O", 0.3136, 0.1596, 0.5815], ["O", 0.6828, 0.3566, 0.6984], ["O", 0.1644, 0.9898, 0.6246], ["O", 0.706, 0.7078, 0.7152], ["Ba", 0.9408, 0.5043, 0.8471], ["O", 0.8221, 0.3391, 0.9228], ["Si", 0.1737, 0.1106, 0.6023], ["Ba", 0.5097, 0.2361, 0.7836], ["O", 0.2839, 0.3971, 0.7805], ["O", 0.2027, 0.7503, 0.8372], ["O", 0.7801, 0.2726, 0.7752], ["Ba", 0.5789, 0.418, 0.9312], ["O", 0.9847, 0.989, 0.6643], ["O", 0.712, 0.7088, 0.9236], ["Ba", 0.6121, 0.8123, 0.7477], ["O", 0.844, 0.1954, 0.967], ["O", 0.328, 0.1843, 0.9637], ["Ba", 0.927, 0.6829, 0.7047], ["O", 0.1649, 0.3261, 0.73], ["O", 0.4581, 0.8866, 0.8639], ["Ba", 0.2181, 0.756, 0.7775], ["O", 0.0439, 0.9702, 0.8881], ["Ba", 0.5757, 0.6912, 0.8811], ["O", 0.2154, 0.5757, 0.6134], ["Si", 0.6713, 0.4943, 0.5932], ["O", 0.6596, 0.9203, 0.9193], ["Si", 0.9699, 0.0275, 0.8663], ["Si", 0.7374, 0.8559, 0.9387], ["Ba", 0.2948, 0.0325, 0.8444], ["O", 0.2772, 0.1265, 0.6719], ["O", 0.1748, 0.8366, 0.5804], ["Si", 0.5922, 0.3989, 0.8508], ["O", 0.5408, 0.4162, 0.8805], ["O", 0.7501, 0.84, 0.7913], ["Ba", 0.0432, 0.7007, 0.6179], ["O", 0.4741, 0.5063, 0.9693], ["O", 0.1418, 0.818, 0.7336], ["Ba", 0.4614, 0.6205, 0.6211], ["O", 0.6623, 0.3467, 0.5805], ["O", 0.5065, 0.996, 0.5806], ["O", 0.8406, 0.187, 0.5789], ["O", 0.9979, 0.1886, 0.876], ["Ba", 0.4998, 0.4489, 0.7066], ["Ba", 0.976, 0.7648, 0.9295], ["Ba", 0.9282, 0.7977, 0.8118], ["O", 0.0172, 0.4666, 0.6861], ["Si", 0.3321, 0.5046, 0.9557], ["O", 0.4108, 0.5893, 0.6711], ["O", 0.0019, 0.4902, 0.5803], ["O", 0.0281, 0.0239, 0.5824], ["Ba", 0.5161, 0.6032, 0.8067], ["O", 0.3291, 0.6072, 0.7458], ["Ba", 0.3922, 0.8505, 0.9331], ["Ba", 0.2497, 0.6722, 0.6958], ["O", 0.1242, 0.8327, 0.6663], ["O", 0.9795, 0.4799, 0.9672], ["Ba", 0.7352, 0.0358, 0.8156], ["O", 0.2548, 0.0103, 0.7934], ["Si", 0.3648, 0.7679, 0.8402], ["O", 0.8146, 0.6402, 0.9675], ["O", 0.527, 0.496, 0.5804], ["Ba", 0.1148, 0.1841, 0.9246], ["Ba", 0.7252, 0.1249, 0.8869], ["O", 0.4562, 0.8257, 0.8115], ["O", 0.5128, 0.0126, 0.9673], ["Ba", 0.8603, 0.2813, 0.7239], ["Si", 0.0866, 0.4278, 0.6005], ["O", 0.7144, 0.5631, 0.8395], ["O", 0.185, 0.3626, 0.9683], ["O", 0.7961, 0.9289, 0.8597], ["Si", 0.1361, 0.9884, 0.6591], ["O", 0.909, 0.958, 0.9459], ["O", 0.3388, 0.4979, 0.9244], ["O", 0.9623, 0.3287, 0.8151], ["O", 0.9414, 0.549, 0.7959], ["Ba", 0.19, 0.3256, 0.8319], ["Ba", 0.7944, 0.3576, 0.6542], ["O", 0.0642, 0.4392, 0.7655], ["O", 0.4529, 0.3346, 0.8298], ["O", 0.6602, 0.8199, 0.5827], ["O", 0.6482, 0.8204, 0.9673], ["Si", 0.837, 0.3355, 0.9542], ["Ba", 0.7013, 0.8842, 0.679], ["O", 0.0533, 0.0463, 0.8374], ["O", 0.9842, 0.3314, 0.6245], ["O", 0.6624, 0.2911, 0.8509]]}, "structure_after_r2scan": {"lattice_angstrom": [[9.228, 5.328, 0.0], [-9.228, 5.328, 0.0], [0.0, 0.0, 50.027]], "sites_fractional": [["Si", 0.9973, 0.4942, 0.5476], ["Si", 0.1712, 0.8366, 0.5494], ["Si", 0.003, 0.0067, 0.5494], ["Si", 0.1615, 0.3367, 0.5473], ["Si", 0.3348, 0.6693, 0.5415], ["Si", 0.3298, 0.1646, 0.5478], ["Si", 0.5062, 0.4995, 0.5472], ["Si", 0.6658, 0.8292, 0.5505], ["Si", 0.5023, 0.0018, 0.5494], ["Si", 0.6662, 0.3302, 0.5471], ["Si", 0.8335, 0.665, 0.5475], ["Si", 0.8331, 0.1686, 0.5477], ["C", 0.165, 0.6654, 0.5357], ["C", 0.3348, 0.0012, 0.5356], ["C", 0.1669, 0.1709, 0.5355], ["C", 0.3368, 0.5008, 0.5362], ["C", 0.5021, 0.8347, 0.5356], ["C", 0.4981, 0.3304, 0.5352], ["C", 0.6683, 0.6666, 0.5351], ["C", 0.8327, 0.9982, 0.5366], ["C", 0.6657, 0.1661, 0.5349], ["C", 0.8341, 0.4992, 0.5351], ["C", 0.0011, 0.8357, 0.5372], ["C", 0.9993, 0.3338, 0.5336], ["Si", 0.166, 0.6667, 0.4971], ["Si", 0.3339, 0.0007, 0.498], ["Si", 0.1658, 0.167, 0.4977], ["Si", 0.3342, 0.4998, 0.497], ["Si", 0.5011, 0.8343, 0.4973], ["Si", 0.4997, 0.3321, 0.4975], ["Si", 0.6676, 0.6672, 0.4976], ["Si", 0.8334, 0.9991, 0.4985], ["Si", 0.6662, 0.1668, 0.4976], ["Si", 0.8334, 0.4992, 0.4975], ["Si", 0.0, 0.8344, 0.4984], ["Si", 0.9992, 0.3328, 0.497], ["C", 0.1667, 0.5, 0.485], ["C", 0.3333, 0.8333, 0.485], ["C", 0.1667, 1.0, 0.485], ["C", 0.3333, 0.3333, 0.485], ["C", 0.5, 0.6667, 0.485], ["C", 0.5, 0.1667, 0.485], ["C", 0.6667, 0.5, 0.485], ["C", 0.8333, 0.8333, 0.485], ["C", 0.6667, 1.0, 0.485], ["C", 0.8333, 0.3333, 0.485], ["C", 0.0, 0.6667, 0.485], ["C", 0.0, 0.1667, 0.485], ["Si", 0.1667, 0.5, 0.4471], ["Si", 0.3333, 0.8333, 0.4471], ["Si", 0.1667, 1.0, 0.4471], ["Si", 0.3333, 0.3333, 0.4471], ["Si", 0.5, 0.6667, 0.4471], ["Si", 0.5, 0.1667, 0.4471], ["Si", 0.6667, 0.5, 0.4471], ["Si", 0.8333, 0.8333, 0.4471], ["Si", 0.6667, 1.0, 0.4471], ["Si", 0.8333, 0.3333, 0.4471], ["Si", 0.0, 0.6667, 0.4471], ["Si", 0.0, 0.1667, 0.4471], ["C", 0.1667, 0.6667, 0.4345], ["C", 0.3333, 0.0, 0.4345], ["C", 0.1667, 0.1667, 0.4345], ["C", 0.3333, 0.5, 0.4345], ["C", 0.5, 0.8333, 0.4345], ["C", 0.5, 0.3333, 0.4345], ["C", 0.6667, 0.6667, 0.4345], ["C", 0.8333, 0.0, 0.4345], ["C", 0.6667, 0.1667, 0.4345], ["C", 0.8333, 0.5, 0.4345], ["C", 0.0, 0.8333, 0.4345], ["C", 0.0, 0.3333, 0.4345], ["Si", 0.1667, 0.6667, 0.3968], ["Si", 0.3333, 0.0, 0.3968], ["Si", 0.1667, 0.1667, 0.3968], ["Si", 0.3333, 0.5, 0.3968], ["Si", 0.5, 0.8333, 0.3968], ["Si", 0.5, 0.3333, 0.3968], ["Si", 0.6667, 0.6667, 0.3968], ["Si", 0.8333, 0.0, 0.3968], ["Si", 0.6667, 0.1667, 0.3968], ["Si", 0.8333, 0.5, 0.3968], ["Si", 0.0, 0.8333, 0.3968], ["Si", 0.0, 0.3333, 0.3968], ["C", 1.0, 0.5, 0.3843], ["C", 0.1667, 0.8333, 0.3843], ["C", 0.0, 0.0, 0.3843], ["C", 0.1667, 0.3333, 0.3843], ["C", 0.3333, 0.6667, 0.3843], ["C", 0.3333, 0.1667, 0.3843], ["C", 0.5, 0.5, 0.3843], ["C", 0.6667, 0.8333, 0.3843], ["C", 0.5, 1.0, 0.3843], ["C", 0.6667, 0.3333, 0.3843], ["C", 0.8333, 0.6667, 0.3843], ["C", 0.8333, 0.1667, 0.3843], ["Si", 1.0, 0.5, 0.3465], ["Si", 0.1667, 0.8333, 0.3465], ["Si", 0.0, 0.0, 0.3465], ["Si", 0.1667, 0.3333, 0.3465], ["Si", 0.3333, 0.6667, 0.3465], ["Si", 0.3333, 0.1667, 0.3465], ["Si", 0.5, 0.5, 0.3465], ["Si", 0.6667, 0.8333, 0.3465], ["Si", 0.5, 1.0, 0.3465], ["Si", 0.6667, 0.3333, 0.3465], ["Si", 0.8333, 0.6667, 0.3465], ["Si", 0.8333, 0.1667, 0.3465], ["C", 0.1667, 0.6667, 0.3339], ["C", 0.3333, 0.0, 0.3339], ["C", 0.1667, 0.1667, 0.3339], ["C", 0.3333, 0.5, 0.3339], ["C", 0.5, 0.8333, 0.3339], ["C", 0.5, 0.3333, 0.3339], ["C", 0.6667, 0.6667, 0.3339], ["C", 0.8333, 0.0, 0.3339], ["C", 0.6667, 0.1667, 0.3339], ["C", 0.8333, 0.5, 0.3339], ["C", 0.0, 0.8333, 0.3339], ["C", 0.0, 0.3333, 0.3339], ["H", 0.1667, 0.6667, 0.3125], ["H", 0.3333, 0.0, 0.3125], ["H", 0.1667, 0.1667, 0.3125], ["H", 0.3333, 0.5, 0.3125], ["H", 0.5, 0.8333, 0.3125], ["H", 0.5, 0.3333, 0.3125], ["H", 0.6667, 0.6667, 0.3125], ["H", 0.8333, 0.0, 0.3125], ["H", 0.6667, 0.1667, 0.3125], ["H", 0.8333, 0.5, 0.3125], ["H", 0.0, 0.8333, 0.3125], ["H", 0.0, 0.3333, 0.3125], ["Si", 0.9972, 0.4993, 0.0009], ["Si", 0.1685, 0.8351, 0.9972], ["Si", 0.9827, 0.9878, 0.996], ["Si", 0.1649, 0.3343, 0.0009], ["Si", 0.3297, 0.665, 0.0019], ["Si", 0.3319, 0.1672, 0.9959], ["Si", 0.4973, 0.5009, 0.0023], ["Si", 0.659, 0.8289, 0.0008], ["Si", 0.4996, 0.0028, 0.9995], ["Si", 0.6682, 0.3312, 0.0016], ["Si", 0.8275, 0.658, 0.9995], ["Si", 0.8311, 0.1682, 0.0004], ["C", 0.1639, 0.6668, 0.012], ["C", 0.3315, 0.0021, 0.0112], ["C", 0.1589, 0.1608, 0.0091], ["C", 0.33, 0.4985, 0.0143], ["C", 0.4956, 0.8322, 0.0127], ["C", 0.4989, 0.3324, 0.0114], ["C", 0.6649, 0.6661, 0.0131], ["C", 0.8277, 0.9983, 0.0114], ["C", 0.6659, 0.1653, 0.0136], ["C", 0.8322, 0.4976, 0.0139], ["C", 0.9968, 0.8309, 0.0102], ["C", 0.9992, 0.333, 0.013], ["Si", 0.1659, 0.667, 0.0501], ["Si", 0.3327, 0.0008, 0.0492], ["Si", 0.1641, 0.1636, 0.0489], ["Si", 0.3325, 0.4997, 0.0512], ["Si", 0.4991, 0.8332, 0.0504], ["Si", 0.4995, 0.3323, 0.0499], ["Si", 0.6666, 0.6665, 0.0505], ["Si", 0.8331, 0.9998, 0.0499], ["Si", 0.6665, 0.1663, 0.0506], ["Si", 0.8333, 0.4998, 0.0508], ["Si", 0.9999, 0.8339, 0.049], ["Si", 0.9998, 0.3332, 0.0505], ["C", 0.1667, 0.5, 0.0628], ["C", 0.3333, 0.8333, 0.0628], ["C", 0.1667, 1.0, 0.0628], ["C", 0.3333, 0.3333, 0.0628], ["C", 0.5, 0.6667, 0.0628], ["C", 0.5, 0.1667, 0.0628], ["C", 0.6667, 0.5, 0.0628], ["C", 0.8333, 0.8333, 0.0628], ["C", 0.6667, 1.0, 0.0628], ["C", 0.8333, 0.3333, 0.0628], ["C", 0.0, 0.6667, 0.0628], ["C", 0.0, 0.1667, 0.0628], ["Si", 0.1667, 0.5, 0.1007], ["Si", 0.3333, 0.8333, 0.1007], ["Si", 0.1667, 1.0, 0.1007], ["Si", 0.3333, 0.3333, 0.1007], ["Si", 0.5, 0.6667, 0.1007], ["Si", 0.5, 0.1667, 0.1007], ["Si", 0.6667, 0.5, 0.1007], ["Si", 0.8333, 0.8333, 0.1007], ["Si", 0.6667, 1.0, 0.1007], ["Si", 0.8333, 0.3333, 0.1007], ["Si", 0.0, 0.6667, 0.1007], ["Si", 0.0, 0.1667, 0.1007], ["C", 0.1667, 0.6667, 0.1133], ["C", 0.3333, 0.0, 0.1133], ["C", 0.1667, 0.1667, 0.1133], ["C", 0.3333, 0.5, 0.1133], ["C", 0.5, 0.8333, 0.1133], ["C", 0.5, 0.3333, 0.1133], ["C", 0.6667, 0.6667, 0.1133], ["C", 0.8333, 0.0, 0.1133], ["C", 0.6667, 0.1667, 0.1133], ["C", 0.8333, 0.5, 0.1133], ["C", 0.0, 0.8333, 0.1133], ["C", 0.0, 0.3333, 0.1133], ["Si", 0.1667, 0.6667, 0.151], ["Si", 0.3333, 0.0, 0.151], ["Si", 0.1667, 0.1667, 0.151], ["Si", 0.3333, 0.5, 0.151], ["Si", 0.5, 0.8333, 0.151], ["Si", 0.5, 0.3333, 0.151], ["Si", 0.6667, 0.6667, 0.151], ["Si", 0.8333, 0.0, 0.151], ["Si", 0.6667, 0.1667, 0.151], ["Si", 0.8333, 0.5, 0.151], ["Si", 0.0, 0.8333, 0.151], ["Si", 0.0, 0.3333, 0.151], ["C", 1.0, 0.5, 0.1635], ["C", 0.1667, 0.8333, 0.1635], ["C", 0.0, 0.0, 0.1635], ["C", 0.1667, 0.3333, 0.1635], ["C", 0.3333, 0.6667, 0.1635], ["C", 0.3333, 0.1667, 0.1635], ["C", 0.5, 0.5, 0.1635], ["C", 0.6667, 0.8333, 0.1635], ["C", 0.5, 1.0, 0.1635], ["C", 0.6667, 0.3333, 0.1635], ["C", 0.8333, 0.6667, 0.1635], ["C", 0.8333, 0.1667, 0.1635], ["Si", 1.0, 0.5, 0.2013], ["Si", 0.1667, 0.8333, 0.2013], ["Si", 0.0, 0.0, 0.2013], ["Si", 0.1667, 0.3333, 0.2013], ["Si", 0.3333, 0.6667, 0.2013], ["Si", 0.3333, 0.1667, 0.2013], ["Si", 0.5, 0.5, 0.2013], ["Si", 0.6667, 0.8333, 0.2013], ["Si", 0.5, 1.0, 0.2013], ["Si", 0.6667, 0.3333, 0.2013], ["Si", 0.8333, 0.6667, 0.2013], ["Si", 0.8333, 0.1667, 0.2013], ["C", 0.1667, 0.6667, 0.2139], ["C", 0.3333, 0.0, 0.2139], ["C", 0.1667, 0.1667, 0.2139], ["C", 0.3333, 0.5, 0.2139], ["C", 0.5, 0.8333, 0.2139], ["C", 0.5, 0.3333, 0.2139], ["C", 0.6667, 0.6667, 0.2139], ["C", 0.8333, 0.0, 0.2139], ["C", 0.6667, 0.1667, 0.2139], ["C", 0.8333, 0.5, 0.2139], ["C", 0.0, 0.8333, 0.2139], ["C", 0.0, 0.3333, 0.2139], ["H", 0.1667, 0.6667, 0.2353], ["H", 0.3333, 0.0, 0.2353], ["H", 0.1667, 0.1667, 0.2353], ["H", 0.3333, 0.5, 0.2353], ["H", 0.5, 0.8333, 0.2353], ["H", 0.5, 0.3333, 0.2353], ["H", 0.6667, 0.6667, 0.2353], ["H", 0.8333, 0.0, 0.2353], ["H", 0.6667, 0.1667, 0.2353], ["H", 0.8333, 0.5, 0.2353], ["H", 0.0, 0.8333, 0.2353], ["H", 0.0, 0.3333, 0.2353], ["Si", 0.2359, 0.4321, 0.7599], ["O", 0.3298, 0.6477, 0.9683], ["O", 0.6749, 0.492, 0.6247], ["Ba", 0.7934, 0.0315, 0.6146], ["O", 0.3941, 0.6135, 0.8474], ["O", 0.8149, 0.6357, 0.5806], ["O", 0.2245, 0.2601, 0.6203], ["O", 0.1783, 0.831, 0.965], ["O", 0.6296, 0.0754, 0.652], ["O", 0.6704, 0.0166, 0.7174], ["Si", 0.956, 0.3913, 0.7929], ["Ba", 0.1446, 0.3081, 0.6661], ["O", 0.4375, 0.2209, 0.74], ["O", 0.1576, 0.3613, 0.5794], ["Ba", 0.4756, 0.0914, 0.7009], ["O", 0.6932, 0.3279, 0.9687], ["Ba", 0.1897, 0.0761, 0.7516], ["Ba", 0.4515, 0.0878, 0.6194], ["O", 0.3115, 0.1576, 0.581], ["O", 0.6946, 0.3635, 0.7006], ["O", 0.1523, 0.9928, 0.6241], ["O", 0.7193, 0.7204, 0.7176], ["Ba", 0.972, 0.5161, 0.8507], ["O", 0.8298, 0.3516, 0.9236], ["Si", 0.1757, 0.1211, 0.6021], ["Ba", 0.5416, 0.247, 0.7838], ["O", 0.286, 0.3643, 0.784], ["O", 0.238, 0.752, 0.8428], ["O", 0.8044, 0.264, 0.7803], ["Ba", 0.5868, 0.4257, 0.9331], ["O", 0.9742, 0.0164, 0.6601], ["O", 0.7586, 0.7397, 0.9261], ["Ba", 0.6383, 0.8339, 0.7508], ["O", 0.8453, 0.1963, 0.9673], ["O", 0.3371, 0.1858, 0.9637], ["Ba", 0.9356, 0.6794, 0.7081], ["O", 0.1943, 0.3454, 0.7317], ["O", 0.5083, 0.8932, 0.8644], ["Ba", 0.2348, 0.7555, 0.7807], ["O", 0.0513, 0.9483, 0.8961], ["Ba", 0.6226, 0.7026, 0.8817], ["O", 0.2042, 0.5674, 0.6147], ["Si", 0.6708, 0.4911, 0.5932], ["O", 0.7346, 0.9661, 0.9241], ["Si", 0.0083, 0.0209, 0.8716], ["Si", 0.7717, 0.8706, 0.9443], ["Ba", 0.3549, 0.0443, 0.8438], ["O", 0.2548, 0.1057, 0.673], ["O", 0.1793, 0.837, 0.581], ["Si", 0.6194, 0.4072, 0.8535], ["O", 0.5483, 0.4137, 0.8819], ["O", 0.7748, 0.8469, 0.7943], ["Ba", 0.0372, 0.6976, 0.6178], ["O", 0.4743, 0.5071, 0.9696], ["O", 0.1718, 0.8155, 0.7349], ["Ba", 0.4407, 0.5823, 0.6226], ["O", 0.6619, 0.3451, 0.5802], ["O", 0.5138, 0.0004, 0.581], ["O", 0.8438, 0.189, 0.5788], ["O", 0.0342, 0.1814, 0.8809], ["Ba", 0.51, 0.4556, 0.7097], ["Ba", 0.9877, 0.7188, 0.9315], ["Ba", 0.9451, 0.8053, 0.8184], ["O", 0.0214, 0.4586, 0.6891], ["Si", 0.3336, 0.5066, 0.9558], ["O", 0.4245, 0.5928, 0.6739], ["O", 0.998, 0.4861, 0.5805], ["O", 0.0279, 0.0372, 0.5827], ["Ba", 0.5275, 0.5999, 0.8048], ["O", 0.3625, 0.6038, 0.7556], ["Ba", 0.4319, 0.8553, 0.9335], ["Ba", 0.2576, 0.642, 0.7045], ["O", 0.0616, 0.8183, 0.6648], ["O", 0.9802, 0.4821, 0.9677], ["Ba", 0.7511, 0.0366, 0.8192], ["O", 0.2987, 0.0186, 0.795], ["Si", 0.4, 0.7689, 0.8426], ["O", 0.811, 0.6334, 0.968], ["O", 0.528, 0.4938, 0.5803], ["Ba", 0.1432, 0.1695, 0.9298], ["Ba", 0.7702, 0.1422, 0.8887], ["O", 0.4755, 0.8251, 0.8127], ["O", 0.5154, 0.0124, 0.9678], ["Ba", 0.8649, 0.2843, 0.7268], ["Si", 0.0785, 0.4201, 0.6009], ["O", 0.7487, 0.5754, 0.846], ["O", 0.1858, 0.3646, 0.9677], ["O", 0.8425, 0.9286, 0.8596], ["Si", 0.1099, 0.9854, 0.6579], ["O", 0.9373, 0.963, 0.9623], ["O", 0.3496, 0.5048, 0.9246], ["O", 0.9912, 0.33, 0.8203], ["O", 0.9607, 0.5434, 0.8002], ["Ba", 0.2226, 0.3246, 0.8381], ["Ba", 0.7967, 0.3566, 0.6559], ["O", 0.0857, 0.4364, 0.7698], ["O", 0.494, 0.3517, 0.8298], ["O", 0.6539, 0.8125, 0.5822], ["O", 0.6506, 0.8198, 0.9679], ["Si", 0.839, 0.3364, 0.9551], ["Ba", 0.6957, 0.877, 0.6799], ["O", 0.114, 0.0449, 0.8458], ["O", 0.9786, 0.3183, 0.6247], ["O", 0.6878, 0.2983, 0.8545]]}, "definitions": "The barrier for holes is the channel's valence edge less the insulator's, and that for electrons is the insulator's conduction edge less the channel's. By our own rule, the glass's valence edge passes over one filled level for every 20 anions, which in oxides usually puts it 0.2 to 0.7 eV under the highest, and with nitrogen can put it further. Its conduction edge passes over up to as many empty levels that are spread over fewer than ten atoms.", "run_times": ["r²SCAN and HSE06 on the channel's crystal (8 atoms): 8 s on 16 vCPUs (Intel Xeon).", "melt, quench and vibrations of the glass with PET-MAD, 6 runs (99 atoms): 3,023 to 3,166 s each on 4 vCPUs (AMD EPYC).", "r²SCAN relaxation of the glass in the DFT code, 6 runs (99 atoms): 298 to 809 s each on 16 vCPUs (AMD EPYC, Intel Xeon).", "levels of the glass in the DFT code, once with HSE06 and twice with dielectric-dependent PBE0, 6 runs (99 atoms): 233 to 550 s each on 16 vCPUs (AMD EPYC, Intel Xeon).", "melt and quench of the insulator on the channel with PET-MAD, 10 runs (272 atoms): 1,048 to 2,804 s each on 16 vCPUs (AMD EPYC, Intel Xeon).", "r²SCAN relaxation of the stack in the DFT code, 10 runs (368 atoms): 197 to 683 s each on 16 vCPUs (AMD EPYC, Intel Xeon)."]}